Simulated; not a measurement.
{"formula": "Ni8AlGe2", "space_group": "Immm", "property": "plasma frequency and Fermi velocity", "method": {"name": "r²SCAN", "program": "The DFT code and BoltzTraP2 26.3.1", "known_error": "In our tests on 28 metals, its plasma frequencies missed the measured ones by 13% in the median and were mostly too high, most of all in the magnets Fe and FeSn, at 1.7 and 2.6 times the measured."}, "notes": ["BoltzTraP2 interpolated the bands from 645 irreducible k-points. The sums over the Fermi surface are at 300 K, without spin–orbit coupling. The plasma frequency is Drude's, unscreened. All electrons are taken to have one mean free path λ, which isn't calculated. Correlations that make electrons heavier are left out."], "structure": {"cell": {"a": 3.662, "b": 6.38, "c": 10.876}, "sites": [["Ni", "4g", 0, 0.2854, 0], ["Ni", "4i", 0, 0, 0.153], ["Ni", "8l", 0, 0.2325, 0.3364], ["Al", "2b", 0, 0.5, 0.5], ["Ge", "4j", 0.5, 0, 0.3208]], "relaxed_in": "r²SCAN", "starting_structure": "a calculated one from the Alexandria database"}, "values": {"plasma_frequency_eV": 3.75, "rms_fermi_velocity_1e5_m_per_s": 3.6, "resistivity_times_mean_free_path_1e-16_ohm_m2": 13.5, "lowest_plasma_frequency_eV": 3.2, "highest_plasma_frequency_eV": 4.63, "resistivity_times_mean_free_path_along_best_axis_1e-16_ohm_m2": 9.12, "resistivity_times_mean_free_path_along_worst_axis_1e-16_ohm_m2": 18.5}, "ground_state": {"method": "r²SCAN", "program": "dft", "energy_above_hull_meV_per_atom": 48, "magnetic_order": "none"}, "notes_on_the_results": {"notes": ["The plasma frequency is 4.63 eV along b, 3.25 along c and 3.20 along a, with a root mean square of 3.75. On their own k-mesh, these sums have 0.48 states per eV and atom at the Fermi level.", "The resistivity times λ is 9.12 × 10⁻¹⁶ Ω m² along b, 17.2 along c and 18.5 along a, with a harmonic mean of 13.5."]}, "run_times": {"this_property": ["r²SCAN single point with band energies, 5 runs (11 atoms, 432 k-points): from 9 s (bands at 98 k-points) to 24 s (bands at 645 k-points) on 16 vCPUs (AMD EPYC), summing to 80 s.", "BoltzTraP2, band interpolation and Boltzmann transport, 3 runs (11 atoms, 8 bands): from 5 s (98 irreducible k-points) to 7 s (645 irreducible k-points) on 4 vCPUs (AMD EPYC), summing to 17 s.", "Together these used 22 vCPU-minutes."]}}